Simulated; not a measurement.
{"formula": "InGaS3", "space_group": "Cmc2_1", "property": "shifts of the vibrations at Γ with pressure", "method": {"name": "harmonic modes at Γ, from force constants by displacements in r²SCAN+rVV10, in cells with 2% less and more volume, with the shape and atoms relaxed", "program": "The DFT code, with our own scripts for the modes and their slopes", "known_error": "In our tests on 14 insulators without moments, half of 62 measured slopes, all under 10 cm⁻¹ per GPa, were met within 0.4, and nine in ten within 1.1."}, "notes": ["A Grüneisen parameter is −d ln ν/d ln V, and a slope is that times the frequency over the bulk modulus, both at zero pressure and 0 K.", "Under 50 cm⁻¹ neither a Grüneisen parameter nor a slope counts as a value, since a small error in the forces can change them much.", "In our tests, two codes' Grüneisen parameters differed by up to 0.15 for lines above 170 cm⁻¹, and mostly by up to 0.4 for those from 90 to 150, and none under 90 was compared. For a line near 90 cm⁻¹ that pressure softens fast, they were −5.9 and −4.4.", "Polar modes are taken at their transverse frequencies.", "The remaining notes are on the crystal's structure and ground state.", "The gap in r²SCAN+rVV10 is typically 20 to 30% too narrow, by our tests."], "caution": "Some of these results are doubtful; see the notes after them.", "values": {"highest_mode_slope_cm-1_per_GPa": 5.8, "highest_mode_gruneisen_parameter": 0.5, "least_gruneisen_parameter_of_modes_from_50_cm-1": 0.0, "modes": [{"frequency_cm-1": 43, "symmetry": "A2", "allowed_in": "Raman", "gruneisen_parameter": null, "slope_cm-1_per_GPa": null, "kinetic_energy_and_motion": "In 54%, S 26%, Ga 20%"}, {"frequency_cm-1": 56, "symmetry": "B2", "allowed_in": "Raman and infrared", "gruneisen_parameter": 0.7, "slope_cm-1_per_GPa": 1.1, "kinetic_energy_and_motion": "Ga 35%, In 34%, S 32%"}, {"frequency_cm-1": 72, "symmetry": "A1", "allowed_in": "Raman and infrared", "gruneisen_parameter": 0.1, "slope_cm-1_per_GPa": 0.3, "kinetic_energy_and_motion": "Ga 62%, S 28%"}, {"frequency_cm-1": 91, "symmetry": "A2", "allowed_in": "Raman", "gruneisen_parameter": 0.0, "slope_cm-1_per_GPa": -0.1, "kinetic_energy_and_motion": "Ga 54%, In 27%, S 19%"}, {"frequency_cm-1": 98, "symmetry": "B1", "allowed_in": "Raman and infrared", "gruneisen_parameter": 0.2, "slope_cm-1_per_GPa": 0.6, "kinetic_energy_and_motion": "Ga 48%, In 35%, S 18%"}, {"frequency_cm-1": 102, "symmetry": "B2", "allowed_in": "Raman and infrared", "gruneisen_parameter": 0.5, "slope_cm-1_per_GPa": 1.6, "kinetic_energy_and_motion": "Ga 46%, In 34%, S 20%"}, {"frequency_cm-1": 106, "symmetry": "A1", "allowed_in": "Raman and infrared", "gruneisen_parameter": 1.8, "slope_cm-1_per_GPa": 5.7, "kinetic_energy_and_motion": "In 76%, S 17%"}, {"frequency_cm-1": 125, "symmetry": "A1", "allowed_in": "Raman and infrared", "gruneisen_parameter": 0.4, "slope_cm-1_per_GPa": 1.4, "kinetic_energy_and_motion": "S 43%, In 36%, Ga 21%"}, {"frequency_cm-1": 165, "symmetry": "B2", "allowed_in": "Raman and infrared", "gruneisen_parameter": 0.4, "slope_cm-1_per_GPa": 2.1, "kinetic_energy_and_motion": "In 58%, S 33%"}, {"frequency_cm-1": 173, "symmetry": "B1", "allowed_in": "Raman and infrared", "gruneisen_parameter": 0.46, "slope_cm-1_per_GPa": 2.3, "kinetic_energy_and_motion": "S 92%"}, {"frequency_cm-1": 184, "symmetry": "A2", "allowed_in": "Raman", "gruneisen_parameter": 0.57, "slope_cm-1_per_GPa": 3.1, "kinetic_energy_and_motion": "S 98%"}, {"frequency_cm-1": 185, "symmetry": "A1", "allowed_in": "Raman and infrared", "gruneisen_parameter": 0.63, "slope_cm-1_per_GPa": 3.4, "kinetic_energy_and_motion": "S 95%"}, {"frequency_cm-1": 210, "symmetry": "B2", "allowed_in": "Raman and infrared", "gruneisen_parameter": 1.12, "slope_cm-1_per_GPa": 6.9, "kinetic_energy_and_motion": "S 90%"}, {"frequency_cm-1": 220, "symmetry": "A1", "allowed_in": "Raman and infrared", "gruneisen_parameter": 0.6, "slope_cm-1_per_GPa": 3.9, "kinetic_energy_and_motion": "S 79%, In 15%"}, {"frequency_cm-1": 250, "symmetry": "B2", "allowed_in": "Raman and infrared", "gruneisen_parameter": 0.35, "slope_cm-1_per_GPa": 2.6, "kinetic_energy_and_motion": "S 68%, In 19%"}, {"frequency_cm-1": 256, "symmetry": "B1", "allowed_in": "Raman and infrared", "gruneisen_parameter": 0.68, "slope_cm-1_per_GPa": 5.1, "kinetic_energy_and_motion": "S 78%, In 18%"}, {"frequency_cm-1": 261, "symmetry": "A2", "allowed_in": "Raman", "gruneisen_parameter": 0.77, "slope_cm-1_per_GPa": 5.9, "kinetic_energy_and_motion": "S 80%, In 18%"}, {"frequency_cm-1": 267, "symmetry": "A1", "allowed_in": "Raman and infrared", "gruneisen_parameter": 0.61, "slope_cm-1_per_GPa": 4.8, "kinetic_energy_and_motion": "S 62%, Ga 26%"}, {"frequency_cm-1": 280, "symmetry": "B2", "allowed_in": "Raman and infrared", "gruneisen_parameter": 0.54, "slope_cm-1_per_GPa": 4.5, "kinetic_energy_and_motion": "S 84%, Ga 15%"}, {"frequency_cm-1": 318, "symmetry": "A2", "allowed_in": "Raman", "gruneisen_parameter": 0.62, "slope_cm-1_per_GPa": 5.8, "kinetic_energy_and_motion": "S 76%, Ga 23%; stretches Ga–S"}, {"frequency_cm-1": 319, "symmetry": "B1", "allowed_in": "Raman and infrared", "gruneisen_parameter": 0.68, "slope_cm-1_per_GPa": 6.4, "kinetic_energy_and_motion": "S 78%, Ga 22%; stretches Ga–S"}, {"frequency_cm-1": 322, "symmetry": "B2", "allowed_in": "Raman and infrared", "gruneisen_parameter": 0.41, "slope_cm-1_per_GPa": 3.9, "kinetic_energy_and_motion": "S 70%, Ga 29%; stretches Ga–S"}, {"frequency_cm-1": 322, "symmetry": "A1", "allowed_in": "Raman and infrared", "gruneisen_parameter": 0.36, "slope_cm-1_per_GPa": 3.4, "kinetic_energy_and_motion": "S 80%, Ga 19%; stretches Ga–S"}, {"frequency_cm-1": 336, "symmetry": "B2", "allowed_in": "Raman and infrared", "gruneisen_parameter": 0.37, "slope_cm-1_per_GPa": 3.6, "kinetic_energy_and_motion": "S 90%; stretches Ga–S"}, {"frequency_cm-1": 346, "symmetry": "A1", "allowed_in": "Raman and infrared", "gruneisen_parameter": 0.41, "slope_cm-1_per_GPa": 4.2, "kinetic_energy_and_motion": "S 82%; stretches Ga–S"}, {"frequency_cm-1": 389, "symmetry": "A1", "allowed_in": "Raman and infrared", "gruneisen_parameter": 0.52, "slope_cm-1_per_GPa": 6.0, "kinetic_energy_and_motion": "S 80%, Ga 20%; stretches Ga–S"}, {"frequency_cm-1": 392, "symmetry": "B2", "allowed_in": "Raman and infrared", "gruneisen_parameter": 0.5, "slope_cm-1_per_GPa": 5.8, "kinetic_energy_and_motion": "S 79%, Ga 21%; stretches Ga–S"}], "bulk_modulus_GPa": 34, "percent_change_of_axes_for_1_percent_of_volume": {"a": 0.11, "b": 0.73, "c": 0.16}}, "structure": {"cell": {"a": 3.763, "b": 19.235, "c": 6.157}, "sites": [["In", "4a", 0, 0.1667, 0], ["Ga", "4a", 0, 0.3856, 0.0555], ["S", "4a", 0, 0.0646, 0.7064], ["S", "4a", 0, 0.2797, 0.2402], ["S", "4a", 0, 0.3969, 0.6948]], "relaxed_in": "r²SCAN+rVV10", "starting_structure": "a calculated one from the Materials Project"}, "ground_state": {"method": "r²SCAN+rVV10", "program": "dft", "energy_above_hull_meV_per_atom": 0, "magnetic_order": "none"}, "notes_on_the_results": {"notes": ["In its harmonic spectrum, by frozen waves, a mode at Γ or on the zone's boundary is too soft, beside the calculation's noise, to be sure of its frequency or that it's real."]}, "run_times": {"this_property": ["r²SCAN+rVV10 relaxation in a fixed cell, 6 runs (10 atoms, 200 k-points): from 9 s (1 step) to 22 s (6 steps) on 16 vCPUs (AMD EPYC), summing to 98 s.", "r²SCAN+rVV10 finite-difference Γ-point phonons with their ground state, 3 runs (10 atoms, 60 k-points): 41 to 44 s each on 16 vCPUs (AMD EPYC), summing to 2.1 min.", "Together these used 60 vCPU-minutes."]}}